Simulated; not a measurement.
{"formula": "GdFeC2", "space_group": "Amm2", "property": "electric field gradients and quadrupole couplings", "method": {"name": "r²SCAN", "program": "dft", "known_error": "In our tests on 74 crystals, none a known magnet or with a U, 83 quadrupole couplings lay typically 10% from the measured ones, but small ones can be far off, and in four salts with nearly degenerate d orbitals Fe's Mössbauer splittings were mostly 1.6 to 3 times too large."}, "notes": ["The gradients are for atoms at rest. Vzz is the tensor's principal value of largest size. A coupling is the size of eQVzz/h, for the isotope's tabulated quadrupole moment Q (Stone, IAEA, INDC(NDS)-0833, 2021).", "Spin–orbit coupling is left out, which can move the gradients at and beside Gd. In our tests it moved some heavy elements' by next to nothing, and Bi's in Bi₂Se₃ by over half.", "The gradient at Gd is less sure than the known error says: in our tests on three metals, Gd's was 0.4 to 1.6 times the measured one.", "The remaining notes are on the crystal's structure and ground state.", "A real form can lie above another if it is made at high pressure or temperature. DFT can also misrank two forms, as r²SCAN puts rutile above anatase, and hcp Co above bcc.", "r²SCAN puts the magnetic metals Cr, Fe and Co too low in energy beside many of their compounds, so one that has been made can seem unstable, most of all where that element is among its competing phases.", "r²SCAN can give a metal moments that are too large, or that the real one lacks, and can choose the wrong order."], "caution": "Some of these results are doubtful; see the notes after them.", "structure": {"cell": {"a": 3.807, "b": 4.535, "c": 5.919}, "sites": [["Gd", "2a", 0, 0, 0], ["Fe", "2b", 0.5, 0, 0.4067], ["C", "4e", 0.5, 0.1553, 0.7169]], "relaxed_in": "r²SCAN", "starting_structure": "a calculated one from the Materials Project"}, "values": {"sites": {"Gd": {"Vzz_1e21_V_per_m2": -4.8, "asymmetry": 0.83, "Vzz_axis": "at 34° to its shortest bond (to C)", "isotope": "155Gd", "quadrupole_coupling_size_MHz": 147, "highest_NQR_line_MHz": 81.7}, "Fe": {"Vzz_1e21_V_per_m2": -4.43, "asymmetry": 0.21}, "C": {"Vzz_1e21_V_per_m2": 2.08, "asymmetry": 0.66}}}, "ground_state": {"method": "r²SCAN", "program": "dft", "energy_above_hull_meV_per_atom": 19, "magnetic_order": "antiferromagnetic", "kind_of_order_is_decided_in_this_method": false}, "notes_on_the_results": {"notes": ["At Fe and C, a coarser mesh of k-points may change the gradient by up to a quarter, or by 0.04 × 10²¹ V/m² where it is small.", "The gradients are those of the magnetic state, whose order, uneven filling of the orbitals or slight distortion can give a site a gradient or an asymmetry that the structure's symmetry forbids. Where it makes a site's atoms differ, the largest is given. Vzz runs from −1.96 to +2.08 at C. An NQR line leaves out the hyperfine field of that order, which would split it.", "Where the asymmetry is near 1, Vzz's sign and axis say little.", "The remaining notes are on the crystal's structure and ground state.", "Another structure of this formula, one from our own calculations in space group Cc, lies 14 meV per atom below the crystal.", "The magnetic order is undecided, since the lowest states are too close to rank with confidence.", "In its magnetic order, a distortion strains the crystal by up to 1.0% and shifts atoms by up to 0.02 Å, which is averaged out in the structure that is given."]}, "run_times": {"this_property": ["r²SCAN single point with electric field gradients, 2 runs (8 atoms, spin-polarised): 1.8 min (2,040 k-points) and 3.6 min (4,224 k-points) on 16 vCPUs (AMD EPYC)."]}}